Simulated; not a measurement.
{"step": "Ni(CH2CHCH2)(Cp)* → Ni(CH2CCH2)(Cp)* + H*", "abbreviations": {"Cp": "cyclopentadienyl, C5H5"}, "face": "NiSi₂(111)", "about": "Part of a network of reactions for the thermal atomic layer deposition of NiSi2 on itself. The slab was cut from the crystal at rev-vdW-DF2's lattice (a = 5.437 Å), and is 10.9 Å thick, with its lowest 50% of atoms held and Si outermost. In rev-vdW-DF2 it had the lowest surface energy of 18 endings of 9 low-index faces that aren't polar, each in its smallest cell, at chemical potentials midway between those of the film's equilibria with its two neighbouring solids. In rev-vdW-DF2's tests of this slab with Cl, CO and an adatom, a finer k-mesh than the energies' moved an energy of adsorption by up to 0.02 eV (2.5%), a wider cell (where the site was the same) by 0.009 eV (1.1%), and more held layers by 0.01 eV (1.2%), where the percentages are of those energies' mean size.", "method": "Plane-wave PAW DFT in our DFT code. rev-vdW-DF2 made the structures and vibrations, from starts that learned potentials proposed, and r²SCAN+rVV10, optB88-vdW and RPBE are single points on those structures. optB88-vdW is close kin to rev-vdW-DF2, so their agreement shows little, and RPBE has no dispersion, so it binds large fragments too weakly. A star marks what is adsorbed. Each fragment is alone in its cell on a clean face, where a film that grows is crowded and rough. Energies are electronic, with no zero-point energy unless they say so. The slab is Ni36Si72, with its lowest 54 atoms held, in a cell of 1.15 nm² by 30 Å, with a dipole correction. Its k-mesh is 2×2 shifted for structures and 3×3 shifted for energies, which are extrapolated from a Gaussian smearing of 0.2 eV. Each energy had a search for lower electronic states. rev-vdW-DF2's also tested for a magnet, and the other methods have spin only where it found one. Wavenumbers are with the slab held still, so by the reduced mass the stretch of a bond to one of its atoms is too low, by up to about half where that atom is much the lighter. Reactants and products are each at their lowest found, and apart, from runs that aren't among those timed here. For a metal complex that any cycle doses, a whole silane, H2, O2, O3 and N2O, that is only among the forms in which it lands from the gas. Free molecules and solids were relaxed in rev-vdW-DF2 too, in cells and meshes of their own, and each method has one cutoff for them and the slab. Atoms count as bonded within 1.22 times the sum of their covalent radii plus 0.1 Å, and hollows of different stacking aren't told apart.", "search": "The learned potential PET-MAD began 18 scans and 40 guesses with the bonds half made, and refined the lowest, which it also tried at 24 other places. Another learned potential climbed from 32 copies of the lowest tops. DFT tried 2 of the lowest paths, and a lower one may exist. Moves between sites and conformers are taken to be faster than the step. One calculator jumped between all these structures, which is the likely cause of any warning on its trajectory's energy.", "known_errors": ["Against 15 barriers of small molecules on Ru, Rh, Ir and NiAl, derived from measurements (three are those of functionals that match molecular beams, one of them RPBE), the mean absolute error was 0.41 eV (46% of the mean size) in rev-vdW-DF2, 0.50 (55%) in r²SCAN+rVV10, 0.35 (39%) in optB88-vdW and 0.16 (18%) in RPBE. On average rev-vdW-DF2 put the 7 from the gas 0.56 eV (77%) too low, the 5 splittings on the surface 0.29 eV (31%) too low and the 3 recombinations 0.28 eV (22%) too high. In rev-vdW-DF2, 29 differences between them of over 0.2 eV (0.87 on average) were 58% off, and 86% had the right sign. So rev-vdW-DF2 missed our pass mark (0.2 eV and 25%, with differences under 50% off and 85% right in sign). RPBE met it. Trends between faces are barely tested. No measured case had a halogen, a precursor or a large ligand, or was on Mo or a silicide.", "In all 26 whole reactions that were checked against tabulated enthalpies (of metal halides, carbonyls and RuO₄), all four methods put the way from the gaseous precursor to the film too far uphill, by a mean 1.6 to 1.9 eV a molecule (47% to 57% of the mean size). Their spread doesn't show this error, and how it's shared among the steps is unknown.", "A random 162 steps were searched again on PET-MAD alone, about three times as hard and from another seed. In rev-vdW-DF2 its top was over 0.1 eV lower (about 14% of a typical barrier) in 24, and that much higher in 11. Only 10 of the lower ones were converged saddles that lead to the products, and those were at most 0.5 eV lower.", "As a test of the program alone, VASP made r²SCAN+rVV10 single points on the same structures for 1099 steps of smaller fragments without spin. Its barriers differed from our DFT code's by a mean 0.004 eV (0.6% of their mean size), and by at most 0.03."], "outcome": "On the lowest proposed path DFT couldn't converge this step's saddle, so the barrier is only an estimate, which may be too high or too low. The top is no stationary point: DFT relaxed it with its reacting coordinates held where PET-MAD's path was highest, and with springs on any other bond within the adsorbate that was about to part. ", "reaction_energy_eV": {"rev-vdW-DF2": -0.45, "r²SCAN+rVV10": -0.51, "optB88-vdW": -0.45, "RPBE": -0.15, "range": "0.36 eV, 92% of their mean size (0.06 eV without RPBE)", "signs": "agree"}, "in_rev-vdW-DF2": {"apart": {"Ni(CH2CHCH2)(Cp)*": "Ni to 1 Si; C to 1 Si", "Ni(CH2CCH2)(Cp)*": "Ni to 1 Ni and 2 Si; C to 1 Si (×2)", "H*": "H to 1 Si"}, "at_the_top": {"bonds_to_the_slab_Å": {"Ni1–Si(s)": [2.27], "C7–Si(s)": [1.94]}, "own_bonds_Å": {"Ni1–C5": 1.96, "C2–C5": 1.36, "Ni1–H6": 1.5, "C5–C7": 1.5, "Ni1–C10": 2.15, "Ni1–C12": 2.1, "C10–C12": 1.41, "Ni1–C14": 2.12, "C12–C14": 1.45, "Ni1–C16": 2.2, "C14–C16": 1.42, "Ni1–C18": 2.17, "C10–C18": 1.44, "C16–C18": 1.42}, "bader_charge_e": -0.66, "bader_charges_e": {"Ni1": 0.29, "C2": -0.07, "C5": -0.17, "C7": -0.59, "C10": -0.1, "C12": -0.12, "C14": -0.12, "C16": -0.08, "C18": -0.09}, "work_function_eV": {"clean": 4.74, "with_it": 4.18}, "largest_move_of_a_slab_atom_Å": 0.13, "wavenumbers_cm-1": "633i 24 46 60 65 103 117 145 158 246 275 288 318 363 403 525 563 571 577 687 733 764 775 781 817 823 830 867 879 883 915 975 1007 1032 1036 1041 1079 1112 1141 1240 1329 1336 1353 1389 1398 1427 1516 1825 2906 2955 2964 3097 3110 3118 3139 3149 3158", "structure_Å": "Ni1 0.00 0.00 2.32; C2 2.66 -1.05 2.94; H3 3.47 -1.80 3.05; H4 2.89 -0.03 3.28; C5 1.44 -1.32 2.42; H6 1.36 0.06 1.68; C7 1.15 -2.72 1.94; H8 1.84 -3.42 2.44; H9 0.12 -3.07 2.10; C10 -1.31 -0.49 3.94; H11 -1.59 -1.50 4.21; C12 -1.96 0.34 3.00; H13 -2.85 0.09 2.42; C14 -1.25 1.60 2.95; H15 -1.52 2.45 2.33; C16 -0.19 1.54 3.88; H17 0.54 2.33 4.07; C18 -0.20 0.25 4.47; H19 0.53 -0.14 5.17; Si(s) -0.44 0.31 0.11; Si(s) 1.41 -2.93 0.03"}}, "run_times": ["a search for a fragment's poses with the learned potential PET-MAD (127 atoms): 819 s on 16 vCPUs (AMD EPYC).", "a search for a step's saddles with the learned potential PET-MAD (127 atoms): 3,386 s on 16 vCPUs (AMD EPYC).", "rev-vdW-DF2 search for a saddle and its ends in our DFT code, with the learned potential PET-MAD choosing the steps, 2 runs (127 atoms): 1,289 to 4,921 s each on 16 vCPUs (AMD EPYC, Intel Xeon).", "rev-vdW-DF2 relaxation of a slab in our DFT code (108 atoms): 33 s on 16 vCPUs (AMD EPYC).", "rev-vdW-DF2 single point on a slab in our DFT code, with a search for lower electronic states, 3 runs (108 to 127 atoms): 26 to 335 s each on 16 vCPUs (AMD EPYC).", "r²SCAN+rVV10 single point on a slab in our DFT code, with a search for lower electronic states, 2 runs (108 to 127 atoms): 154 to 304 s each on 16 vCPUs (AMD EPYC).", "optB88-vdW single point on a slab in our DFT code, with a search for lower electronic states, 2 runs (108 to 127 atoms): 47 to 67 s each on 16 vCPUs (AMD EPYC).", "RPBE single point on a slab in our DFT code, with a search for lower electronic states, 2 runs (108 to 127 atoms): 34 to 63 s each on 16 vCPUs (AMD EPYC).", "searches for saddles and their ends with a learned potential, and not DFT (127 atoms): 15 s on one shared H100.", "rev-vdW-DF2 force constants of an adsorbate by finite differences in our DFT code, 4 runs (127 atoms): 533 to 828 s each on 16 vCPUs (AMD EPYC)."]}